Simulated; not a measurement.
{"material": "amorphous Nb₀.₈Sr₀.₂O₁.₆N₀.₄ on GaN", "family": "amorphous insulators on GaN and silicon carbide", "design": {"channel": "GaN", "host": "Nb", "guest": "Sr", "share": 0.2, "nitrogen": 0.2}, "what": "one periodic stack of amorphous Nb₀.₈Sr₀.₂O₁.₆N₀.₄ and GaN(0001), with two interfaces", "formula": "Ga120Nb28Sr7H18N136O62", "method": "Quenched from the melt with the learned potential PET-MAD, and partly relaxed in r²SCAN with the channel's inner planes held. The barriers use this stack's line-up, HSE06 edges for the channel, and dielectric-dependent PBE0 edges for the vibrating glass. The channel is two mirrored halves, whose backs are capped with hydrogen and face each other across a gap.", "check_against_measurements": {"summary": "Barriers for holes were compared with 18 photoemission values from three groups, mostly of simple oxides on GaN. A change of insulator within one group's values was 0.63 eV off, against 1.03 eV for predicting no change, but among the metal oxides alone it was hardly better than predicting no change. Barriers for electrons failed the same check (1.6 eV off, no better than no change), and oxynitrides, the interface's own dipole and the other properties are unchecked.", "properties": {"barrier for holes": {"bar": "missed, with an error in a change of 0.63 eV, where 0.5 was allowed and predicting no change gives 1.03", "least_change_taken_as_resolved": "0.65 eV"}}, "failed": {"barrier for electrons": "an error in a change of 1.63 eV, against a bar of 0.50 and 1.60 for predicting no change"}}, "known_limit": "Against 12 measured cases on GaN and SiC, ten of this method's conduction edges were within about 0.8 eV, as often high as low. MgO's was about 3 eV too low, and that of an oxide of Al and Ti 1.5 eV too high. So a change in the barrier for electrons between insulators was no better than predicting none.", "caveats": ["By our own rule, a cell is partly crystallised if its cations' strongest Bragg peak is over half a perfect crystal's. Glassy ones have 0.15 to 0.4 of it, and some lie between.", "The hybrid's gaps of these glasses can miss those of real films by about 2 eV either way. Silica's is 9.9 eV against a measured 8.9 (Afanas'ev and Stesmans, 2000), and MgO's barriers on GaN are 2.3 eV for holes and 0.1 for electrons, against a measured 1.2 and 2.8 (Supardan and colleagues, 2019)."], "quench_ps": 13.8, "partly_crystallised": false, "strongest_bragg_peak_of_the_cations": 0.263, "barriers_ev": {"electrons": 0.421, "holes": 0.496}, "r2scan_gap_at_one_k_point_ev": 2.074, "largest_force_left_ev_angstrom": 0.048, "structure_from_learned_potential": {"lattice_angstrom": [[9.567, 5.524, 0.0], [-9.567, 5.524, 0.0], [0.0, 0.0, 48.102]], "sites_fractional": [["Ga", 0.9937, 0.5032, 0.584], ["Ga", 0.1658, 0.8345, 0.5829], ["Ga", 0.9952, 0.0009, 0.5823], ["Ga", 0.1605, 0.3328, 0.5828], ["Ga", 0.3256, 0.6644, 0.5824], ["Ga", 0.3278, 0.1712, 0.5838], ["Ga", 0.4943, 0.5022, 0.5825], ["Ga", 0.6642, 0.8354, 0.5842], ["Ga", 0.498, 0.0034, 0.5763], ["Ga", 0.6649, 0.341, 0.5836], ["Ga", 0.8244, 0.6677, 0.5826], ["Ga", 0.8288, 0.1677, 0.5867], ["N", 0.1619, 0.667, 0.5692], ["N", 0.3305, 0.0046, 0.57], ["N", 0.1622, 0.1671, 0.569], ["N", 0.3269, 0.4999, 0.569], ["N", 0.4946, 0.8334, 0.5703], ["N", 0.4956, 0.3348, 0.5704], ["N", 0.6599, 0.6694, 0.5688], ["N", 0.829, 0.0018, 0.5702], ["N", 0.6644, 0.1726, 0.5702], ["N", 0.8297, 0.5032, 0.5693], ["N", 0.9977, 0.8336, 0.5709], ["N", 0.9931, 0.3347, 0.5713], ["Ga", 0.1656, 0.666, 0.5291], ["Ga", 0.3313, 0.0007, 0.5286], ["Ga", 0.1663, 0.167, 0.529], ["Ga", 0.3325, 0.4995, 0.5289], ["Ga", 0.4997, 0.8315, 0.5287], ["Ga", 0.4997, 0.3336, 0.5296], ["Ga", 0.6659, 0.667, 0.529], ["Ga", 0.8327, 0.0005, 0.5297], ["Ga", 0.6691, 0.1696, 0.529], ["Ga", 0.8334, 0.5006, 0.5292], ["Ga", 0.9994, 0.8331, 0.5295], ["Ga", 0.9989, 0.3334, 0.5301], ["N", 0.0, 0.5, 0.516], ["N", 0.1667, 0.8333, 0.516], ["N", 0.0, 0.0, 0.516], ["N", 0.1667, 0.3333, 0.516], ["N", 0.3333, 0.6667, 0.516], ["N", 0.3333, 0.1667, 0.516], ["N", 0.5, 0.5, 0.516], ["N", 0.6667, 0.8333, 0.516], ["N", 0.5, 0.0, 0.516], ["N", 0.6667, 0.3333, 0.516], ["N", 0.8333, 0.6667, 0.516], ["N", 0.8333, 0.1667, 0.516], ["Ga", 0.0, 0.5, 0.4753], ["Ga", 0.1667, 0.8333, 0.4753], ["Ga", 0.0, 0.0, 0.4753], ["Ga", 0.1667, 0.3333, 0.4753], ["Ga", 0.3333, 0.6667, 0.4753], ["Ga", 0.3333, 0.1667, 0.4753], ["Ga", 0.5, 0.5, 0.4753], ["Ga", 0.6667, 0.8333, 0.4753], ["Ga", 0.5, 0.0, 0.4753], ["Ga", 0.6667, 0.3333, 0.4753], ["Ga", 0.8333, 0.6667, 0.4753], ["Ga", 0.8333, 0.1667, 0.4753], ["N", 0.1667, 0.6667, 0.462], ["N", 0.3333, 1.0, 0.462], ["N", 0.1667, 0.1667, 0.462], ["N", 0.3333, 0.5, 0.462], ["N", 0.5, 0.8333, 0.462], ["N", 0.5, 0.3333, 0.462], ["N", 0.6667, 0.6667, 0.462], ["N", 0.8333, 1.0, 0.462], ["N", 0.6667, 0.1667, 0.462], ["N", 0.8333, 0.5, 0.462], ["N", 0.0, 0.8333, 0.462], ["N", 1.0, 0.3333, 0.462], ["Ga", 0.1667, 0.6667, 0.4213], ["Ga", 0.3333, 1.0, 0.4213], ["Ga", 0.1667, 0.1667, 0.4213], ["Ga", 0.3333, 0.5, 0.4213], ["Ga", 0.5, 0.8333, 0.4213], ["Ga", 0.5, 0.3333, 0.4213], ["Ga", 0.6667, 0.6667, 0.4213], ["Ga", 0.8333, 1.0, 0.4213], ["Ga", 0.6667, 0.1667, 0.4213], ["Ga", 0.8333, 0.5, 0.4213], ["Ga", 0.0, 0.8333, 0.4213], ["Ga", 1.0, 0.3333, 0.4213], ["N", 0.0, 0.5, 0.408], ["N", 0.1667, 0.8333, 0.408], ["N", 0.0, 0.0, 0.408], ["N", 0.1667, 0.3333, 0.408], ["N", 0.3333, 0.6667, 0.408], ["N", 0.3333, 0.1667, 0.408], ["N", 0.5, 0.5, 0.408], ["N", 0.6667, 0.8333, 0.408], ["N", 0.5, 0.0, 0.408], ["N", 0.6667, 0.3333, 0.408], ["N", 0.8333, 0.6667, 0.408], ["N", 0.8333, 0.1667, 0.408], ["Ga", 0.0, 0.5, 0.3673], ["Ga", 0.1667, 0.8333, 0.3673], ["Ga", 0.0, 0.0, 0.3673], ["Ga", 0.1667, 0.3333, 0.3673], ["Ga", 0.3333, 0.6667, 0.3673], ["Ga", 0.3333, 0.1667, 0.3673], ["Ga", 0.5, 0.5, 0.3673], ["Ga", 0.6667, 0.8333, 0.3673], ["Ga", 0.5, 0.0, 0.3673], ["Ga", 0.6667, 0.3333, 0.3673], ["Ga", 0.8333, 0.6667, 0.3673], ["Ga", 0.8333, 0.1667, 0.3673], ["N", 0.1667, 0.6667, 0.354], ["N", 0.3333, 1.0, 0.354], ["N", 0.1667, 0.1667, 0.354], ["N", 0.3333, 0.5, 0.354], ["N", 0.5, 0.8333, 0.354], ["N", 0.5, 0.3333, 0.354], ["N", 0.6667, 0.6667, 0.354], ["N", 0.8333, 1.0, 0.354], ["N", 0.6667, 0.1667, 0.354], ["N", 0.8333, 0.5, 0.354], ["N", 0.0, 0.8333, 0.354], ["N", 1.0, 0.3333, 0.354], ["H", 0.3333, 1.0, 0.3328], ["H", 0.1667, 0.1667, 0.3328], ["H", 0.3333, 0.5, 0.3328], ["H", 0.5, 0.8333, 0.3328], ["H", 0.6667, 0.6667, 0.3328], ["H", 0.6667, 0.1667, 0.3328], ["H", 0.8333, 0.5, 0.3328], ["H", 0.0, 0.8333, 0.3328], ["H", 1.0, 0.3333, 0.3328], ["Ga", 0.0, 0.5002, 0.0005], ["Ga", 0.1682, 0.8334, 0.9993], ["Ga", 0.0007, 0.9985, 0.9998], ["Ga", 0.1641, 0.3303, 0.0], ["Ga", 0.3342, 0.6693, 0.0014], ["Ga", 0.3329, 0.1656, 0.999], ["Ga", 0.4986, 0.5004, 0.9995], ["Ga", 0.6684, 0.8381, 0.0017], ["Ga", 0.501, 0.0009, 0.0001], ["Ga", 0.6648, 0.3329, 1.0], ["Ga", 0.8346, 0.6665, 0.0007], ["Ga", 0.8336, 0.1673, 0.0002], ["N", 0.1655, 0.667, 0.0136], ["N", 0.3344, 0.0006, 0.0132], ["N", 0.1677, 0.1656, 0.0132], ["N", 0.331, 0.4991, 0.0125], ["N", 0.5013, 0.8356, 0.0142], ["N", 0.4974, 0.3342, 0.0129], ["N", 0.6645, 0.6672, 0.0137], ["N", 0.8367, 0.0014, 0.0139], ["N", 0.6675, 0.1675, 0.0135], ["N", 0.832, 0.4981, 0.0132], ["N", 0.0023, 0.8336, 0.0133], ["N", 0.9998, 0.3336, 0.0135], ["Ga", 0.1663, 0.6671, 0.054], ["Ga", 0.3335, 0.0002, 0.0536], ["Ga", 0.1672, 0.1664, 0.0537], ["Ga", 0.3332, 0.4996, 0.0536], ["Ga", 0.5004, 0.8341, 0.0544], ["Ga", 0.4994, 0.3333, 0.0536], ["Ga", 0.6661, 0.6665, 0.054], ["Ga", 0.8343, 0.0003, 0.0542], ["Ga", 0.6668, 0.1667, 0.0539], ["Ga", 0.833, 0.4995, 0.0539], ["Ga", 0.0007, 0.8337, 0.0538], ["Ga", 0.0001, 0.3334, 0.0539], ["N", 0.0, 0.5, 0.0673], ["N", 0.1667, 0.8333, 0.0673], ["N", 0.0, 0.0, 0.0673], ["N", 0.1667, 0.3333, 0.0673], ["N", 0.3333, 0.6667, 0.0673], ["N", 0.3333, 0.1667, 0.0673], ["N", 0.5, 0.5, 0.0673], ["N", 0.6667, 0.8333, 0.0673], ["N", 0.5, 0.0, 0.0673], ["N", 0.6667, 0.3333, 0.0673], ["N", 0.8333, 0.6667, 0.0673], ["N", 0.8333, 0.1667, 0.0673], ["Ga", 0.0, 0.5, 0.108], ["Ga", 0.1667, 0.8333, 0.108], ["Ga", 0.0, 0.0, 0.108], ["Ga", 0.1667, 0.3333, 0.108], ["Ga", 0.3333, 0.6667, 0.108], ["Ga", 0.3333, 0.1667, 0.108], ["Ga", 0.5, 0.5, 0.108], ["Ga", 0.6667, 0.8333, 0.108], ["Ga", 0.5, 0.0, 0.108], ["Ga", 0.6667, 0.3333, 0.108], ["Ga", 0.8333, 0.6667, 0.108], ["Ga", 0.8333, 0.1667, 0.108], ["N", 0.1667, 0.6667, 0.1213], ["N", 0.3333, 1.0, 0.1213], ["N", 0.1667, 0.1667, 0.1213], ["N", 0.3333, 0.5, 0.1213], ["N", 0.5, 0.8333, 0.1213], ["N", 0.5, 0.3333, 0.1213], ["N", 0.6667, 0.6667, 0.1213], ["N", 0.8333, 1.0, 0.1213], ["N", 0.6667, 0.1667, 0.1213], ["N", 0.8333, 0.5, 0.1213], ["N", 0.0, 0.8333, 0.1213], ["N", 1.0, 0.3333, 0.1213], ["Ga", 0.1667, 0.6667, 0.162], ["Ga", 0.3333, 1.0, 0.162], ["Ga", 0.1667, 0.1667, 0.162], ["Ga", 0.3333, 0.5, 0.162], ["Ga", 0.5, 0.8333, 0.162], ["Ga", 0.5, 0.3333, 0.162], ["Ga", 0.6667, 0.6667, 0.162], ["Ga", 0.8333, 1.0, 0.162], ["Ga", 0.6667, 0.1667, 0.162], ["Ga", 0.8333, 0.5, 0.162], ["Ga", 0.0, 0.8333, 0.162], ["Ga", 1.0, 0.3333, 0.162], ["N", 0.0, 0.5, 0.1753], ["N", 0.1667, 0.8333, 0.1753], ["N", 0.0, 0.0, 0.1753], ["N", 0.1667, 0.3333, 0.1753], ["N", 0.3333, 0.6667, 0.1753], ["N", 0.3333, 0.1667, 0.1753], ["N", 0.5, 0.5, 0.1753], ["N", 0.6667, 0.8333, 0.1753], ["N", 0.5, 0.0, 0.1753], ["N", 0.6667, 0.3333, 0.1753], ["N", 0.8333, 0.6667, 0.1753], ["N", 0.8333, 0.1667, 0.1753], ["Ga", 0.0, 0.5, 0.216], ["Ga", 0.1667, 0.8333, 0.216], ["Ga", 0.0, 0.0, 0.216], ["Ga", 0.1667, 0.3333, 0.216], ["Ga", 0.3333, 0.6667, 0.216], ["Ga", 0.3333, 0.1667, 0.216], ["Ga", 0.5, 0.5, 0.216], ["Ga", 0.6667, 0.8333, 0.216], ["Ga", 0.5, 0.0, 0.216], ["Ga", 0.6667, 0.3333, 0.216], ["Ga", 0.8333, 0.6667, 0.216], ["Ga", 0.8333, 0.1667, 0.216], ["N", 0.1667, 0.6667, 0.2293], ["N", 0.3333, 1.0, 0.2293], ["N", 0.1667, 0.1667, 0.2293], ["N", 0.3333, 0.5, 0.2293], ["N", 0.5, 0.8333, 0.2293], ["N", 0.5, 0.3333, 0.2293], ["N", 0.6667, 0.6667, 0.2293], ["N", 0.8333, 1.0, 0.2293], ["N", 0.6667, 0.1667, 0.2293], ["N", 0.8333, 0.5, 0.2293], ["N", 0.0, 0.8333, 0.2293], ["N", 1.0, 0.3333, 0.2293], ["H", 0.3333, 1.0, 0.2505], ["H", 0.1667, 0.1667, 0.2505], ["H", 0.3333, 0.5, 0.2505], ["H", 0.5, 0.8333, 0.2505], ["H", 0.6667, 0.6667, 0.2505], ["H", 0.6667, 0.1667, 0.2505], ["H", 0.8333, 0.5, 0.2505], ["H", 0.0, 0.8333, 0.2505], ["H", 1.0, 0.3333, 0.2505], ["O", 0.716, 0.6952, 0.9087], ["Nb", 0.9906, 0.1646, 0.9393], ["O", 0.775, 0.8657, 0.7894], ["O", 0.7157, 0.5966, 0.6688], ["Nb", 0.327, 0.8092, 0.9361], ["O", 0.144, 0.3026, 0.9618], ["O", 0.507, 0.8521, 0.917], ["Nb", 0.6207, 0.4691, 0.8326], ["O", 0.2889, 0.6344, 0.621], ["O", 0.3129, 0.1662, 0.6223], ["O", 0.4582, 0.9278, 0.7831], ["O", 0.1754, 0.5308, 0.6673], ["Nb", 0.3792, 0.5688, 0.8224], ["O", 0.4871, 0.3052, 0.9122], ["Sr", 0.6211, 0.7928, 0.8731], ["N", 0.9863, 0.5404, 0.6231], ["O", 0.943, 0.872, 0.6986], ["Nb", 0.905, 0.0651, 0.7793], ["O", 0.5083, 0.0004, 0.9614], ["N", 0.4759, 0.5174, 0.6215], ["O", 0.286, 0.4998, 0.7167], ["O", 0.6378, 0.1458, 0.9175], ["Nb", 0.271, 0.1922, 0.8134], ["Sr", 0.2195, 0.7326, 0.7817], ["O", 0.5334, 0.8036, 0.8264], ["O", 0.7928, 0.6498, 0.7556], ["O", 0.8611, 0.9006, 0.8517], ["Nb", 0.901, 0.0296, 0.7015], ["N", 0.7867, 0.1388, 0.6241], ["O", 0.7845, 0.4014, 0.6743], ["O", 0.6083, 0.8339, 0.7429], ["Nb", 0.6714, 0.0163, 0.9352], ["N", 0.1985, 0.6597, 0.9143], ["O", 0.3319, 0.1535, 0.9601], ["N", 0.8152, 0.6727, 0.9625], ["Sr", 0.5014, 0.2035, 0.6548], ["O", 0.932, 0.0229, 0.7437], ["O", 0.6282, 0.308, 0.9625], ["O", 0.2031, 0.0261, 0.6699], ["O", 0.2404, 0.6097, 0.8206], ["Nb", 0.1969, 0.6049, 0.7055], ["O", 0.0139, 0.839, 0.9141], ["N", 0.8367, 0.1436, 0.9612], ["O", 0.7314, 0.067, 0.7877], ["N", 0.4234, 0.6553, 0.7789], ["O", 0.6773, 0.3711, 0.6218], ["Nb", 0.0112, 0.8994, 0.8393], ["Nb", 0.1463, 0.6745, 0.6423], ["O", 0.9754, 0.2695, 0.7687], ["Nb", 0.8153, 0.5172, 0.6457], ["O", 0.2899, 0.3385, 0.6694], ["Nb", 0.153, 0.9845, 0.9338], ["Nb", 0.2862, 0.0789, 0.7435], ["O", 0.5307, 0.0065, 0.6612], ["O", 0.9793, 0.8003, 0.8051], ["O", 0.0028, 0.5004, 0.9622], ["O", 0.0365, 0.3316, 0.9155], ["Nb", 0.3114, 0.4894, 0.6435], ["O", 0.1857, 0.8483, 0.9608], ["Nb", 0.9101, 0.3293, 0.739], ["Nb", 0.1516, 0.1586, 0.642], ["N", 0.6474, 0.828, 0.6235], ["Nb", 0.6756, 0.6835, 0.9473], ["N", 0.249, 0.2134, 0.728], ["Nb", 0.1014, 0.8648, 0.6888], ["Nb", 0.6243, 0.6626, 0.6435], ["O", 0.4233, 0.5561, 0.8587], ["Nb", 0.4568, 0.6546, 0.7417], ["Sr", 0.5822, 0.189, 0.7854], ["O", 0.0468, 0.0948, 0.8041], ["O", 0.3252, 0.9931, 0.9198], ["O", 0.4724, 0.6235, 0.6685], ["N", 0.0322, 0.5216, 0.7256], ["O", 0.7821, 0.6566, 0.6198], ["O", 0.7503, 0.3259, 0.7482], ["O", 0.9957, 0.7019, 0.6629], ["N", 0.5954, 0.5975, 0.8114], ["N", 0.7347, 0.942, 0.6832], ["Nb", 0.5014, 0.1905, 0.9361], ["O", 0.223, 0.7699, 0.683], ["O", 0.0286, 0.1338, 0.6741], ["Sr", 0.5465, 0.9769, 0.7122], ["O", 0.6697, 0.8457, 0.9623], ["O", 0.464, 0.1182, 0.7364], ["O", 0.0093, 0.7623, 0.8622], ["O", 0.8216, 0.0272, 0.9144], ["Sr", 0.7268, 0.5039, 0.7154], ["Nb", 0.681, 0.9907, 0.6466], ["N", 0.8895, 0.5243, 0.9055], ["O", 0.7242, 0.5699, 0.865], ["O", 0.5022, 0.5235, 0.9602], ["O", 0.1921, 0.066, 0.844], ["O", 0.17, 0.895, 0.7272], ["N", 0.1738, 0.3227, 0.6223], ["O", 0.2098, 0.8329, 0.6203], ["O", 0.3376, 0.6999, 0.964], ["O", 0.5027, 0.3283, 0.6955], ["O", 0.5136, 0.5195, 0.7317], ["Nb", 0.3704, 0.3681, 0.7073], ["O", 0.1441, 0.1344, 0.9167], ["Sr", 0.3259, 0.3862, 0.9225], ["Nb", 0.0285, 0.4994, 0.9245], ["Nb", 0.8711, 0.6674, 0.8922], ["N", 0.292, 0.0977, 0.7831], ["O", 0.3383, 0.7425, 0.7301], ["O", 0.8579, 0.1838, 0.7138], ["O", 0.0193, 0.0113, 0.9609], ["Nb", 0.7843, 0.6746, 0.7915], ["N", 0.7627, 0.4988, 0.8084], ["Nb", 0.5791, 0.8603, 0.79], ["O", 0.2876, 0.371, 0.8101], ["O", 0.4672, 0.2744, 0.8247], ["O", 0.0164, 0.0187, 0.6207]]}, "structure_after_r2scan": {"lattice_angstrom": [[9.567, 5.524, 0.0], [-9.567, 5.524, 0.0], [0.0, 0.0, 48.102]], "sites_fractional": [["Ga", 0.9984, 0.5023, 0.5844], ["Ga", 0.1705, 0.8327, 0.5834], ["Ga", 0.0005, 0.0005, 0.5824], ["Ga", 0.1653, 0.3316, 0.5834], ["Ga", 0.3294, 0.6626, 0.5827], ["Ga", 0.3332, 0.1698, 0.5832], ["Ga", 0.4987, 0.5018, 0.5822], ["Ga", 0.67, 0.8349, 0.5855], ["Ga", 0.502, 0.0021, 0.5773], ["Ga", 0.6692, 0.3406, 0.5835], ["Ga", 0.8297, 0.6668, 0.5827], ["Ga", 0.8305, 0.1659, 0.5872], ["N", 0.1661, 0.6658, 0.5693], ["N", 0.3341, 0.0023, 0.5699], ["N", 0.1671, 0.1667, 0.569], ["N", 0.3306, 0.4989, 0.569], ["N", 0.4997, 0.8323, 0.5711], ["N", 0.5004, 0.3348, 0.57], ["N", 0.6652, 0.6697, 0.5691], ["N", 0.8332, 0.0014, 0.5707], ["N", 0.6674, 0.1716, 0.5702], ["N", 0.8344, 0.5027, 0.5693], ["N", 0.0025, 0.8328, 0.5709], ["N", 0.9967, 0.3327, 0.5717], ["Ga", 0.166, 0.6658, 0.5293], ["Ga", 0.332, 0.0004, 0.5288], ["Ga", 0.1667, 0.1671, 0.5291], ["Ga", 0.3327, 0.4992, 0.5291], ["Ga", 0.5003, 0.8313, 0.5292], ["Ga", 0.5003, 0.3337, 0.5295], ["Ga", 0.6666, 0.6673, 0.5292], ["Ga", 0.833, 0.0004, 0.5301], ["Ga", 0.6691, 0.1694, 0.5291], ["Ga", 0.834, 0.5007, 0.5293], ["Ga", 0.0001, 0.833, 0.5297], ["Ga", 0.9993, 0.3331, 0.5305], ["N", 0.0, 0.5, 0.516], ["N", 0.1667, 0.8333, 0.516], ["N", 0.0, 0.0, 0.516], ["N", 0.1667, 0.3333, 0.516], ["N", 0.3333, 0.6667, 0.516], ["N", 0.3333, 0.1667, 0.516], ["N", 0.5, 0.5, 0.516], ["N", 0.6667, 0.8333, 0.516], ["N", 0.5, 0.0, 0.516], ["N", 0.6667, 0.3333, 0.516], ["N", 0.8333, 0.6667, 0.516], ["N", 0.8333, 0.1667, 0.516], ["Ga", 0.0, 0.5, 0.4753], ["Ga", 0.1667, 0.8333, 0.4753], ["Ga", 0.0, 0.0, 0.4753], ["Ga", 0.1667, 0.3333, 0.4753], ["Ga", 0.3333, 0.6667, 0.4753], ["Ga", 0.3333, 0.1667, 0.4753], ["Ga", 0.5, 0.5, 0.4753], ["Ga", 0.6667, 0.8333, 0.4753], ["Ga", 0.5, 0.0, 0.4753], ["Ga", 0.6667, 0.3333, 0.4753], ["Ga", 0.8333, 0.6667, 0.4753], ["Ga", 0.8333, 0.1667, 0.4753], ["N", 0.1667, 0.6667, 0.462], ["N", 0.3333, 1.0, 0.462], ["N", 0.1667, 0.1667, 0.462], ["N", 0.3333, 0.5, 0.462], ["N", 0.5, 0.8333, 0.462], ["N", 0.5, 0.3333, 0.462], ["N", 0.6667, 0.6667, 0.462], ["N", 0.8333, 1.0, 0.462], ["N", 0.6667, 0.1667, 0.462], ["N", 0.8333, 0.5, 0.462], ["N", 0.0, 0.8333, 0.462], ["N", 1.0, 0.3333, 0.462], ["Ga", 0.1667, 0.6667, 0.4213], ["Ga", 0.3333, 1.0, 0.4213], ["Ga", 0.1667, 0.1667, 0.4213], ["Ga", 0.3333, 0.5, 0.4213], ["Ga", 0.5, 0.8333, 0.4213], ["Ga", 0.5, 0.3333, 0.4213], ["Ga", 0.6667, 0.6667, 0.4213], ["Ga", 0.8333, 1.0, 0.4213], ["Ga", 0.6667, 0.1667, 0.4213], ["Ga", 0.8333, 0.5, 0.4213], ["Ga", 0.0, 0.8333, 0.4213], ["Ga", 1.0, 0.3333, 0.4213], ["N", 0.0, 0.5, 0.408], ["N", 0.1667, 0.8333, 0.408], ["N", 0.0, 0.0, 0.408], ["N", 0.1667, 0.3333, 0.408], ["N", 0.3333, 0.6667, 0.408], ["N", 0.3333, 0.1667, 0.408], ["N", 0.5, 0.5, 0.408], ["N", 0.6667, 0.8333, 0.408], ["N", 0.5, 0.0, 0.408], ["N", 0.6667, 0.3333, 0.408], ["N", 0.8333, 0.6667, 0.408], ["N", 0.8333, 0.1667, 0.408], ["Ga", 0.0, 0.5, 0.3673], ["Ga", 0.1667, 0.8333, 0.3673], ["Ga", 0.0, 0.0, 0.3673], ["Ga", 0.1667, 0.3333, 0.3673], ["Ga", 0.3333, 0.6667, 0.3673], ["Ga", 0.3333, 0.1667, 0.3673], ["Ga", 0.5, 0.5, 0.3673], ["Ga", 0.6667, 0.8333, 0.3673], ["Ga", 0.5, 0.0, 0.3673], ["Ga", 0.6667, 0.3333, 0.3673], ["Ga", 0.8333, 0.6667, 0.3673], ["Ga", 0.8333, 0.1667, 0.3673], ["N", 0.1667, 0.6667, 0.354], ["N", 0.3333, 1.0, 0.354], ["N", 0.1667, 0.1667, 0.354], ["N", 0.3333, 0.5, 0.354], ["N", 0.5, 0.8333, 0.354], ["N", 0.5, 0.3333, 0.354], ["N", 0.6667, 0.6667, 0.354], ["N", 0.8333, 1.0, 0.354], ["N", 0.6667, 0.1667, 0.354], ["N", 0.8333, 0.5, 0.354], ["N", 0.0, 0.8333, 0.354], ["N", 1.0, 0.3333, 0.354], ["H", 0.3333, 1.0, 0.3328], ["H", 0.1667, 0.1667, 0.3328], ["H", 0.3333, 0.5, 0.3328], ["H", 0.5, 0.8333, 0.3328], ["H", 0.6667, 0.6667, 0.3328], ["H", 0.6667, 0.1667, 0.3328], ["H", 0.8333, 0.5, 0.3328], ["H", 0.0, 0.8333, 0.3328], ["H", 1.0, 0.3333, 0.3328], ["Ga", 0.001, 0.4995, 0.0004], ["Ga", 0.1693, 0.8328, 0.9994], ["Ga", 0.0019, 0.998, 0.0], ["Ga", 0.1644, 0.3292, 0.9998], ["Ga", 0.3346, 0.669, 0.0015], ["Ga", 0.3339, 0.1647, 0.999], ["Ga", 0.4994, 0.5003, 0.9993], ["Ga", 0.6688, 0.8369, 0.0015], ["Ga", 0.5022, 0.0001, 0.0001], ["Ga", 0.6652, 0.3319, 0.9999], ["Ga", 0.8351, 0.6661, 0.0004], ["Ga", 0.8346, 0.1664, 0.0001], ["N", 0.166, 0.6665, 0.0137], ["N", 0.3357, 0.0, 0.0132], ["N", 0.1688, 0.1652, 0.0133], ["N", 0.3316, 0.4985, 0.0124], ["N", 0.5024, 0.8351, 0.0143], ["N", 0.4983, 0.3339, 0.0127], ["N", 0.6652, 0.6666, 0.0136], ["N", 0.8374, 0.0004, 0.0138], ["N", 0.6686, 0.1671, 0.0134], ["N", 0.8328, 0.4976, 0.013], ["N", 0.0031, 0.8328, 0.0132], ["N", 0.0006, 0.3329, 0.0134], ["Ga", 0.1662, 0.667, 0.054], ["Ga", 0.3337, 0.0001, 0.0536], ["Ga", 0.1673, 0.1664, 0.0537], ["Ga", 0.3331, 0.4994, 0.0535], ["Ga", 0.5006, 0.8341, 0.0544], ["Ga", 0.4994, 0.3333, 0.0535], ["Ga", 0.6662, 0.6664, 0.0539], ["Ga", 0.8343, 0.0003, 0.0541], ["Ga", 0.667, 0.1667, 0.0538], ["Ga", 0.8331, 0.4995, 0.0537], ["Ga", 0.0007, 0.8335, 0.0537], ["Ga", 0.0001, 0.3332, 0.0538], ["N", 0.0, 0.5, 0.0673], ["N", 0.1667, 0.8333, 0.0673], ["N", 0.0, 0.0, 0.0673], ["N", 0.1667, 0.3333, 0.0673], ["N", 0.3333, 0.6667, 0.0673], ["N", 0.3333, 0.1667, 0.0673], ["N", 0.5, 0.5, 0.0673], ["N", 0.6667, 0.8333, 0.0673], ["N", 0.5, 0.0, 0.0673], ["N", 0.6667, 0.3333, 0.0673], ["N", 0.8333, 0.6667, 0.0673], ["N", 0.8333, 0.1667, 0.0673], ["Ga", 0.0, 0.5, 0.108], ["Ga", 0.1667, 0.8333, 0.108], ["Ga", 0.0, 0.0, 0.108], ["Ga", 0.1667, 0.3333, 0.108], ["Ga", 0.3333, 0.6667, 0.108], ["Ga", 0.3333, 0.1667, 0.108], ["Ga", 0.5, 0.5, 0.108], ["Ga", 0.6667, 0.8333, 0.108], ["Ga", 0.5, 0.0, 0.108], ["Ga", 0.6667, 0.3333, 0.108], ["Ga", 0.8333, 0.6667, 0.108], ["Ga", 0.8333, 0.1667, 0.108], ["N", 0.1667, 0.6667, 0.1213], ["N", 0.3333, 1.0, 0.1213], ["N", 0.1667, 0.1667, 0.1213], ["N", 0.3333, 0.5, 0.1213], ["N", 0.5, 0.8333, 0.1213], ["N", 0.5, 0.3333, 0.1213], ["N", 0.6667, 0.6667, 0.1213], ["N", 0.8333, 1.0, 0.1213], ["N", 0.6667, 0.1667, 0.1213], ["N", 0.8333, 0.5, 0.1213], ["N", 0.0, 0.8333, 0.1213], ["N", 1.0, 0.3333, 0.1213], ["Ga", 0.1667, 0.6667, 0.162], ["Ga", 0.3333, 1.0, 0.162], ["Ga", 0.1667, 0.1667, 0.162], ["Ga", 0.3333, 0.5, 0.162], ["Ga", 0.5, 0.8333, 0.162], ["Ga", 0.5, 0.3333, 0.162], ["Ga", 0.6667, 0.6667, 0.162], ["Ga", 0.8333, 1.0, 0.162], ["Ga", 0.6667, 0.1667, 0.162], ["Ga", 0.8333, 0.5, 0.162], ["Ga", 0.0, 0.8333, 0.162], ["Ga", 1.0, 0.3333, 0.162], ["N", 0.0, 0.5, 0.1753], ["N", 0.1667, 0.8333, 0.1753], ["N", 0.0, 0.0, 0.1753], ["N", 0.1667, 0.3333, 0.1753], ["N", 0.3333, 0.6667, 0.1753], ["N", 0.3333, 0.1667, 0.1753], ["N", 0.5, 0.5, 0.1753], ["N", 0.6667, 0.8333, 0.1753], ["N", 0.5, 0.0, 0.1753], ["N", 0.6667, 0.3333, 0.1753], ["N", 0.8333, 0.6667, 0.1753], ["N", 0.8333, 0.1667, 0.1753], ["Ga", 0.0, 0.5, 0.216], ["Ga", 0.1667, 0.8333, 0.216], ["Ga", 0.0, 0.0, 0.216], ["Ga", 0.1667, 0.3333, 0.216], ["Ga", 0.3333, 0.6667, 0.216], ["Ga", 0.3333, 0.1667, 0.216], ["Ga", 0.5, 0.5, 0.216], ["Ga", 0.6667, 0.8333, 0.216], ["Ga", 0.5, 0.0, 0.216], ["Ga", 0.6667, 0.3333, 0.216], ["Ga", 0.8333, 0.6667, 0.216], ["Ga", 0.8333, 0.1667, 0.216], ["N", 0.1667, 0.6667, 0.2293], ["N", 0.3333, 1.0, 0.2293], ["N", 0.1667, 0.1667, 0.2293], ["N", 0.3333, 0.5, 0.2293], ["N", 0.5, 0.8333, 0.2293], ["N", 0.5, 0.3333, 0.2293], ["N", 0.6667, 0.6667, 0.2293], ["N", 0.8333, 1.0, 0.2293], ["N", 0.6667, 0.1667, 0.2293], ["N", 0.8333, 0.5, 0.2293], ["N", 0.0, 0.8333, 0.2293], ["N", 1.0, 0.3333, 0.2293], ["H", 0.3333, 1.0, 0.2505], ["H", 0.1667, 0.1667, 0.2505], ["H", 0.3333, 0.5, 0.2505], ["H", 0.5, 0.8333, 0.2505], ["H", 0.6667, 0.6667, 0.2505], ["H", 0.6667, 0.1667, 0.2505], ["H", 0.8333, 0.5, 0.2505], ["H", 0.0, 0.8333, 0.2505], ["H", 1.0, 0.3333, 0.2505], ["O", 0.7183, 0.6897, 0.9078], ["Nb", 0.9926, 0.1602, 0.9389], ["O", 0.7876, 0.8504, 0.7894], ["O", 0.7208, 0.582, 0.6691], ["Nb", 0.3306, 0.8075, 0.9358], ["O", 0.1449, 0.2992, 0.9617], ["O", 0.5102, 0.849, 0.9173], ["Nb", 0.6374, 0.4528, 0.8322], ["O", 0.2987, 0.6291, 0.6211], ["O", 0.3281, 0.1622, 0.6215], ["O", 0.4735, 0.9117, 0.7806], ["O", 0.1875, 0.5233, 0.6674], ["Nb", 0.3932, 0.5588, 0.823], ["O", 0.4846, 0.299, 0.9123], ["Sr", 0.6293, 0.7925, 0.8729], ["N", 0.9967, 0.5345, 0.6235], ["O", 0.961, 0.8734, 0.6988], ["Nb", 0.9193, 0.052, 0.7815], ["O", 0.5128, 0.0007, 0.9616], ["N", 0.4866, 0.5147, 0.6211], ["O", 0.3035, 0.4907, 0.7158], ["O", 0.6388, 0.1426, 0.9172], ["Nb", 0.2877, 0.1782, 0.8154], ["Sr", 0.2316, 0.7123, 0.7791], ["O", 0.5427, 0.7837, 0.8246], ["O", 0.8004, 0.6303, 0.7555], ["O", 0.8693, 0.8884, 0.8527], ["Nb", 0.9325, 0.0389, 0.7032], ["N", 0.78, 0.1348, 0.6244], ["O", 0.7974, 0.3896, 0.6736], ["O", 0.626, 0.8232, 0.7439], ["Nb", 0.674, 0.0149, 0.9354], ["N", 0.201, 0.6571, 0.9146], ["O", 0.3335, 0.1497, 0.9602], ["N", 0.8158, 0.6719, 0.9623], ["Sr", 0.5151, 0.1881, 0.6536], ["O", 0.9486, 0.0191, 0.7452], ["O", 0.629, 0.3054, 0.9624], ["O", 0.2191, 0.016, 0.669], ["O", 0.2521, 0.5944, 0.819], ["Nb", 0.2155, 0.5986, 0.7064], ["O", 0.0174, 0.8351, 0.9143], ["N", 0.8385, 0.1414, 0.9612], ["O", 0.7436, 0.0512, 0.7889], ["N", 0.4349, 0.6311, 0.7774], ["O", 0.6857, 0.3678, 0.6216], ["Nb", 0.0203, 0.89, 0.8395], ["Nb", 0.1581, 0.6685, 0.6428], ["O", 0.9943, 0.2588, 0.7733], ["Nb", 0.825, 0.5094, 0.6461], ["O", 0.3081, 0.3333, 0.6683], ["Nb", 0.1548, 0.9799, 0.9342], ["Nb", 0.2989, 0.0695, 0.7442], ["O", 0.5376, 0.9878, 0.6629], ["O", 0.9875, 0.7864, 0.8058], ["O", 0.0075, 0.4971, 0.9622], ["O", 0.0388, 0.3269, 0.9153], ["Nb", 0.3227, 0.4847, 0.6441], ["O", 0.1862, 0.8467, 0.961], ["Nb", 0.949, 0.3327, 0.7428], ["Nb", 0.1676, 0.1546, 0.6414], ["N", 0.6643, 0.8268, 0.6252], ["Nb", 0.6776, 0.6822, 0.9465], ["N", 0.2602, 0.2023, 0.7277], ["Nb", 0.114, 0.8582, 0.6887], ["Nb", 0.6358, 0.6542, 0.6433], ["O", 0.4301, 0.5546, 0.8599], ["Nb", 0.4758, 0.6408, 0.7408], ["Sr", 0.5972, 0.1744, 0.7855], ["O", 0.0556, 0.0734, 0.8069], ["O", 0.3283, 0.9894, 0.92], ["O", 0.4856, 0.619, 0.6686], ["N", 0.0681, 0.5311, 0.7319], ["O", 0.7933, 0.6528, 0.6201], ["O", 0.7731, 0.3034, 0.7469], ["O", 0.004, 0.692, 0.6636], ["N", 0.6097, 0.5811, 0.8118], ["N", 0.7623, 0.9698, 0.6865], ["Nb", 0.5031, 0.1867, 0.9361], ["O", 0.231, 0.7572, 0.6828], ["O", 0.0536, 0.1282, 0.6735], ["Sr", 0.5587, 0.9705, 0.7146], ["O", 0.6706, 0.8423, 0.9623], ["O", 0.4793, 0.1152, 0.7382], ["O", 0.0179, 0.7539, 0.8628], ["O", 0.8236, 0.0224, 0.9145], ["Sr", 0.7361, 0.4784, 0.7161], ["Nb", 0.695, 0.9881, 0.6485], ["N", 0.8905, 0.5187, 0.9069], ["O", 0.7331, 0.5546, 0.8648], ["O", 0.5052, 0.5235, 0.9601], ["O", 0.2056, 0.0511, 0.8455], ["O", 0.1887, 0.8877, 0.7266], ["N", 0.184, 0.32, 0.6224], ["O", 0.2197, 0.8258, 0.6202], ["O", 0.3403, 0.701, 0.9643], ["O", 0.5114, 0.3066, 0.6948], ["O", 0.5283, 0.5022, 0.7306], ["Nb", 0.3843, 0.3543, 0.7066], ["O", 0.1458, 0.1309, 0.9171], ["Sr", 0.3268, 0.3835, 0.9223], ["Nb", 0.0316, 0.4943, 0.9246], ["Nb", 0.8756, 0.6618, 0.8922], ["N", 0.2994, 0.0838, 0.7837], ["O", 0.365, 0.7381, 0.7284], ["O", 0.9457, 0.2219, 0.7142], ["O", 0.0207, 0.0076, 0.9611], ["Nb", 0.7973, 0.6572, 0.7916], ["N", 0.7795, 0.4827, 0.8082], ["Nb", 0.5943, 0.845, 0.7882], ["O", 0.3032, 0.3556, 0.8133], ["O", 0.4844, 0.2557, 0.8251], ["O", 0.0268, 0.0168, 0.6204]]}, "definitions": "The barrier for holes is the channel's valence edge less the insulator's, and that for electrons is the insulator's conduction edge less the channel's. By our own rule, the glass's valence edge passes over one filled level for every 20 anions, which in oxides usually puts it 0.2 to 0.7 eV under the highest, and with nitrogen can put it further. Its conduction edge passes over up to as many empty levels that are spread over fewer than ten atoms.", "run_times": ["r²SCAN and HSE06 on the channel's crystal (4 atoms): 11 s on 16 vCPUs (Intel Xeon).", "melt, quench and vibrations of the glass with PET-MAD, 6 runs (105 atoms): 2,121 to 2,283 s each on 4 vCPUs (AMD EPYC).", "r²SCAN relaxation of the glass in the DFT code, 6 runs (105 atoms): 254 to 890 s each on 16 vCPUs (AMD EPYC).", "levels of the glass in the DFT code, once with HSE06 and twice with dielectric-dependent PBE0, 6 runs (105 atoms): 265 to 1,353 s each on 16 vCPUs (AMD EPYC, Intel Xeon).", "melt and quench of the insulator on the channel with PET-MAD, 10 runs (281 atoms): 829 to 3,522 s each on 16 vCPUs (AMD EPYC, Intel Xeon).", "r²SCAN relaxation of the stack in the DFT code, 10 runs (371 atoms): 486 to 1,485 s each on 16 vCPUs (AMD EPYC, Intel Xeon)."]}